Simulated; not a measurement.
{"formula": "Tl2ZrI2Br4", "space_group": "C2/m", "property": "Bader charges", "method": {"name": "r²SCAN+rVV10, with Bader's analysis of the density", "program": "our DFT code", "known_error": "In our tests on over 100 crystals, our DFT code's and VASP's mean charges of an element differed by 0.01 e in the median, and by about 0.3 e at most, in perchlorates, where our DFT code's match a calculation with all the electrons."}, "notes": ["A Bader charge is not an oxidation state: in a salt it's usually smaller, and in an alloy it also counts how the atoms share the space.", "Our own script averages the atoms' charges, and gives any maximum of the density on a bond between two like atoms of a non-metal or metalloid to those atoms.", "The values leave out spin–orbit coupling.", "The remaining notes are on the crystal's structure and ground state.", "The gap of a halide in r²SCAN+rVV10 is typically 25 to 35% too narrow, by our tests.", "With spin–orbit coupling a gap in r²SCAN+rVV10 is usually too narrow, so it needn't be nearer the real one than the gap without."], "structure": {"cell": {"a": 13.564, "b": 7.373, "c": 7.467, "beta": 123.91}, "sites": [["Tl", "4i", 0.2461, 0, 0.7919], ["Zr", "2a", 0, 0, 0], ["I", "4i", 0.2511, 0, 0.3266], ["Br", "8j", 0.0332, 0.249, 0.7889]], "relaxed_in": "r²SCAN+rVV10", "starting_structure": "a calculated one from the Alexandria database"}, "values": {"mean_charges_e": {"Tl": 0.71, "Zr": 2.2, "I": -0.55, "Br": -0.63}, "mean_basin_volumes_Å3": {"Tl": 32.7, "Zr": 13.0, "I": 44.1, "Br": 35.8}}, "ground_state": {"method": "r²SCAN+rVV10", "program": "our DFT code", "energy_above_hull_meV_per_atom": 11, "magnetic_order": "none"}, "run_times": {"this_property": ["Our DFT code, r²SCAN+rVV10 single point with Bader charges (9 atoms, 5×5×5 k-mesh): 40 s on 4 vCPUs (AMD EPYC)."]}}